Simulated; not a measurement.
{"formula": "TaMoRhPt", "space_group": "Pmmm", "property": "Bader charges", "method": {"name": "r²SCAN, with Bader's analysis of the density", "program": "our DFT code", "known_error": "In our tests on over 100 crystals, our DFT code's and VASP's mean charges of an element differed by 0.01 e in the median, and by about 0.3 e at most, in perchlorates, where our DFT code's match a calculation with all the electrons."}, "notes": ["A Bader charge is not an oxidation state: in a salt it's usually smaller, and in an alloy it also counts how the atoms share the space.", "Our own script averages the atoms' charges, and gives any maximum of the density on a bond between two like atoms of a non-metal or metalloid to those atoms.", "Electrons between the atoms, as in an electride, count as an atom's unless the density has a maximum there.", "The values leave out spin–orbit coupling."], "values": {"mean_charges_e": {"Ta": 1.35, "Mo": 0.54, "Rh": -0.67, "Pt": -1.22}, "mean_basin_volumes_Å3": {"Ta": 12.8, "Mo": 14.0, "Rh": 15.9, "Pt": 18.5}}, "structure": {"cell": {"a": 3.911, "b": 3.918, "c": 3.993}, "sites": [["Ta", "1a", 0, 0, 0], ["Mo", "1f", 0.5, 0.5, 0], ["Rh", "1d", 0.5, 0, 0.5], ["Pt", "1g", 0, 0.5, 0.5]], "relaxed_in": "r²SCAN", "starting_structure": "a calculated one from the Alexandria database"}, "ground_state": {"method": "r²SCAN", "program": "our DFT code", "energy_above_hull_meV_per_atom": 50, "magnetic_order": "none"}, "run_times": {"this_property": ["Our DFT code, r²SCAN single point with Bader charges (4 atoms, 3,456 k-points): 29 s on 4 vCPUs (AMD EPYC)."]}}